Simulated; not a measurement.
{"formula": "K2Te2", "space_group": "P-62m", "property": "electric field gradients and quadrupole couplings", "method": {"name": "r²SCAN+rVV10", "program": "dft", "known_error": "In our tests on 74 crystals, 83 quadrupole couplings of various elements lay typically 10% from the measured ones, and within 25% four times in five, though small ones can be far off."}, "notes": ["The gradients are for atoms at rest. Vzz is the tensor's principal value of largest size. A coupling is the size of eQVzz/h, for the isotope's tabulated quadrupole moment Q (Stone, IAEA, INDC(NDS)-0833, 2021). A site's number counts its element's sites in the structure's order.", "Spin–orbit coupling is left out, which can move the gradients at and beside Te. In our tests it moved some heavy elements' by next to nothing, and Bi's in Bi₂Se₃ by over half.", "The remaining notes are on the crystal's structure and ground state.", "A real form can lie above another if it is made at high pressure or temperature. DFT can also misrank two forms, as r²SCAN puts rutile above anatase, and hcp Co above bcc.", "With spin–orbit coupling a gap in r²SCAN+rVV10 is usually too narrow, so it needn't be nearer the real one than the gap without."], "caution": "Some of these results are doubtful; see the notes after them.", "structure": {"cell": {"a": 9.464, "c": 6.473}, "sites": [["K", "3f", 0.3198, 0, 0], ["K", "3g", 0.6536, 0, 0.5], ["Te", "2e", 0, 0, 0.284], ["Te", "4h", "1/3", "2/3", 0.2172]], "relaxed_in": "r²SCAN+rVV10", "starting_structure": "a calculated one from the Materials Project"}, "values": {"sites": {"K1": {"Vzz_1e21_V_per_m2": -0.032, "asymmetry": 0.92, "Vzz_axis": "along c", "isotope": "39K", "quadrupole_coupling_size_MHz": 0.046, "highest_NQR_line_MHz": 0.026}, "K2": {"Vzz_1e21_V_per_m2": -0.135, "asymmetry": 0.43, "Vzz_axis": "along c", "isotope": "39K", "quadrupole_coupling_size_MHz": 0.196, "highest_NQR_line_MHz": 0.101}, "Te1": {"Vzz_1e21_V_per_m2": 87.1, "asymmetry": 0.0}, "Te2": {"Vzz_1e21_V_per_m2": 87.7, "asymmetry": 0.0}}}, "ground_state": {"method": "r²SCAN+rVV10", "program": "dft", "energy_above_hull_meV_per_atom": 22, "magnetic_order": "none"}, "notes_on_the_results": {"notes": ["Where the asymmetry is near 1, Vzz's sign and axis say little.", "The remaining notes are on the crystal's structure and ground state.", "The crystal lies 22 meV per atom above another structure of this formula, one built by analogy with a form of RbTe, in space group Pbam.", "In r²SCAN+rVV10, a gap as narrow as this crystal's is often half the real one, or less."]}, "run_times": {"this_property": ["r²SCAN+rVV10 single point with electric field gradients (12 atoms, 96 k-points): 36 s on 4 vCPUs (AMD EPYC)."]}}